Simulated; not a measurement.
{"formula": "Sc5CdZn4", "space_group": "P4/mmm", "property": "Bader charges", "method": {"name": "r²SCAN, with Bader's analysis of the density", "program": "our DFT code", "known_error": "In our tests on over 100 crystals, our DFT code's and VASP's mean charges of an element differed by 0.01 e in the median, and by about 0.3 e at most, in perchlorates, where our DFT code's match a calculation with all the electrons."}, "notes": ["A Bader charge is not an oxidation state: in a salt it's usually smaller, and in an alloy it also counts how the atoms share the space.", "Our own script averages the atoms' charges, and gives any maximum of the density on a bond between two like atoms of a non-metal or metalloid to those atoms.", "Electrons between the atoms, as in an electride, count as an atom's unless the density has a maximum there."], "structure": {"cell": {"a": 3.348, "c": 17.059}, "sites": [["Sc", "1a", 0, 0, 0], ["Sc", "2g", 0, 0, 0.1944], ["Sc", "2g", 0, 0, 0.3871], ["Cd", "1d", 0.5, 0.5, 0.5], ["Zn", "2h", 0.5, 0.5, 0.0976], ["Zn", "2h", 0.5, 0.5, 0.2905]], "relaxed_in": "r²SCAN", "starting_structure": "a calculated one from the Alexandria database"}, "values": {"mean_charges_e": {"Sc": 1.44, "Cd": -1.34, "Zn": -1.47}, "mean_basin_volumes_Å3": {"Sc": 12.5, "Cd": 29.3, "Zn": 24.9}}, "ground_state": {"method": "r²SCAN", "program": "our DFT code", "energy_above_hull_meV_per_atom": 1, "magnetic_order": "none"}, "run_times": {"this_property": ["Our DFT code, r²SCAN single point with Bader charges (10 atoms, 484 k-points): 13 s on 4 vCPUs (AMD EPYC)."]}}